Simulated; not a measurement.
{"formula": "Hf9Re4Si", "space_group": "P6_3/mmc", "property": "electric field gradients and quadrupole couplings", "method": {"name": "r²SCAN", "program": "dft", "known_error": "In our tests on 74 crystals, 83 quadrupole couplings of various elements lay typically 10% from the measured ones, and within 25% four times in five, though small ones can be far off."}, "notes": ["The gradients are for atoms at rest. Vzz is the tensor's principal value of largest size. A coupling is the size of eQVzz/h, for the isotope's tabulated quadrupole moment Q (Stone, IAEA, INDC(NDS)-0833, 2021). A site's number counts its element's sites in the structure's order. The gradients are calculated with harder PAW data than usual, which can change the gradients at elements other than Re by about a tenth.", "Spin–orbit coupling is left out, which can move the gradients at and beside Hf and Re. In our tests it moved some heavy elements' by next to nothing, and Bi's in Bi₂Se₃ by over half."], "caution": "Some of these results are doubtful; see the notes after them.", "values": {"sites": {"Hf1": {"Vzz_1e21_V_per_m2": -37.7, "asymmetry": 0.15, "isotope": "177Hf", "quadrupole_coupling_size_MHz": 3070, "highest_NQR_line_MHz": 656}, "Hf2": {"Vzz_1e21_V_per_m2": -13.9, "asymmetry": 0.98, "isotope": "177Hf", "quadrupole_coupling_size_MHz": 1136, "highest_NQR_line_MHz": 218}, "Re1": {"Vzz_1e21_V_per_m2": -18.2, "asymmetry": 0.0, "Vzz_axis": "along c", "isotope": "187Re", "quadrupole_coupling_size_MHz": 852, "highest_NQR_line_MHz": 256}, "Re2": {"Vzz_1e21_V_per_m2": 14.9, "asymmetry": 0.87, "Vzz_axis": "at right angles to c", "isotope": "187Re", "quadrupole_coupling_size_MHz": 698, "highest_NQR_line_MHz": 189}, "Si": {"Vzz_1e21_V_per_m2": -1.88, "asymmetry": 0.0}}}, "structure": {"cell": {"a": 8.544, "c": 8.629}, "sites": [["Hf", "6h", 0.54, 0.08, 0.25], ["Hf", "12k", 0.1947, 0.3894, 0.0483], ["Re", "2a", 0, 0, 0], ["Re", "6h", 0.8911, 0.7822, 0.25], ["Si", "2c", "1/3", "2/3", 0.25]], "relaxed_in": "r²SCAN", "starting_structure": "a calculated one from the Materials Project"}, "ground_state": {"method": "r²SCAN", "program": "dft", "energy_above_hull_meV_per_atom": 0, "magnetic_order": "none"}, "notes_on_the_results": {"notes": ["By Löwdin's projections, Re1's d orbitals hold 5.94 electrons, and dxy + dx²−y² − (dxz + dyz)/2 − dz² is −0.09, with z along the axis of Vzz; Re2's d orbitals hold 5.97 electrons, and dxy + dx²−y² − (dxz + dyz)/2 − dz² is −0.01, with z along the axis of Vzz. These counts move charge from anions to cations, so they compare only between sites with like neighbours, and to about 0.03 electron. A positive imbalance makes Vzz more positive, but uneven p orbitals, which aren't counted, often outweigh it.", "At Hf1, Hf2 and Si, a coarser mesh of k-points may change the gradient by up to a quarter, or by 0.04 × 10²¹ V/m² where it is small.", "Where the asymmetry is near 1, Vzz's sign and axis say little."]}, "run_times": {"this_property": ["r²SCAN single point with electric field gradients, 2 runs (28 atoms, 800 eV cutoff): 80 s (5×5×5 k-mesh) and 3.2 min (6×6×6 k-mesh) on 16 vCPUs (Intel Xeon).", "r²SCAN single point (28 atoms, 6×6×6 k-mesh): 76 s on 16 vCPUs (Intel Xeon).", "Together these used 93 vCPU-minutes."]}}